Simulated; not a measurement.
{"material": "amorphous SiO₂/largely crystalline HfO₂ with an oxide layer of 50% Pr and 50% Zr", "family": "dipole layers between amorphous silica and largely crystalline hafnia", "design": {"dopant": "Zr", "codopant": "Pr", "share": 50}, "added_cations_1e14_per_cm2": {"Pr": 3.63, "Zr": 3.63}, "method": "Learned potentials made this structure. NEP89 quenched the two films, and PET-MAD relaxed them, and then, with every mass set to 25 u, melted the middle of the stack at 5000 K, held it at 3200 K for 4.5 ps, cooled it to 1400 K in 9 ps and then to 100 K, and relaxed it. r²SCAN in our DFT code at 500 eV (PAW, Γ point, dipole correction) then relaxed it for up to 12 steps, towards 0.12 eV/Å. Atoms tagged 0 stayed where the potentials put them, and those tagged 2 moved as one body. The undoped stacks' and crystalline oxides' values were calculated beforehand in our DFT code, with the same PAW files. A threshold shift is the vacuum step of a blank, which is the same stack with a layer of HfO₂, less this stack's. The learned potential is poor for open 4f shells, so it melted La in place of Pr, and only the DFT relaxation tells the two apart. There Pr is trivalent, with its 4f electrons held in the core, so their levels are left out of the gap.", "check_against_measurements": "This method missed its check: for six elements, differences between mean shifts were 0.32 V off, where 0.25 was allowed and predicting no change gives 0.44. That supports a large change's direction, and not its size. The other quantities are unchecked. No measured shift was compared for Pr. No measured shift was compared for Zr.", "limits": "There is no silicon channel, gate metal or fixed charge, and the layer was put at the interface by hand. The potentials have no explicit long-range electrostatics. PET-MAD's energies favour large dipoles more than r²SCAN's do, so it probably exaggerates differences between layers. The slab's free faces can set its gap. The melt's height is fixed by an assumed volume for each oxide, which the added thickness mostly repeats.", "note": "This is one small glass. Its step scatters from glass to glass by 0.6 to 1.2 V, depending on the layer, so only the mean of many is a prediction. A state's shares are as our DFT code divides it among the atoms, and another division would give other shares.", "caution": "Some of these results are doubtful; see the notes after them.", "zero_of_the_shifts": "The blank only adds HfO₂ to HfO₂, which should shift nothing, yet its vacuum step lies 0.26 ± 0.05 V from that of the stack with no layer, for an unknown cause. So the zero of these shifts is unsure by about that much, and those from the blank were mostly more negative than the measured ones.", "threshold_shift_of_all_cells_V": {"mean": -0.477, "standard_error": 0.066, "cells": 127, "mean_from_the_stack_with_no_layer": -0.214}, "r2SCAN": {"vacuum_step_hafnia_less_silica_eV": -1.302, "slab_gap_eV": 4.256, "highest_filled_state_shares": {"Si": 0.01, "O": 0.92, "Hf": 0.02, "Pr": 0.05, "Zr": 0.0}, "lowest_empty_state_shares": {"Si": 0.0, "O": 0.41, "Hf": 0.22, "Pr": 0.03, "Zr": 0.33}, "threshold_shift_V": -0.84, "largest_force_left_eV_per_angstrom": 1.369, "dopants": {"Pr": {"effective_coordination_number": 5.87, "oxygen_bond_angstrom": 2.44, "share_of_its_oxygens_on_Si": 0.57, "share_of_its_oxygens_on_Hf": 0.35}, "Zr": {"effective_coordination_number": 4.7, "oxygen_bond_angstrom": 2.053, "share_of_its_oxygens_on_Si": 0.35, "share_of_its_oxygens_on_Hf": 0.47}}, "Si_O_Si_bridges": 42, "oxygens_on_one_Si": 12, "O_O_bonds": 0}, "structure_from_the_learned_potentials": {"cell_angstrom": [10.5, 10.5, 29.0], "elements": "Si Si O O O Si O Si Si O O Si O O Si O O O O O O Si O O Si Si Si Si O O O Si O O O O Si O Si O O O O O Si O O O Si O O Si O Si O O Si O O O Si O Si O O O O O Si O Si O Hf O Hf O O O O O O O O O Hf Hf Hf Hf O O O O O O O Hf Hf Hf O O O O O Hf Hf O O O O Hf O Hf O O O Hf O Hf Hf O Hf O O Hf O O O O Hf Hf Hf O Hf O O O O O Hf O Hf O O O O O O O Pr O Zr Pr O Zr O O O Pr Zr O Pr O Zr O O O", "tags": "1101001110111000010010110100001001100010000000110111110001011111001110111111111111212121212221121122212222212222121221221212122121211121211112221111111111111111111111", "positions_angstrom": [[8.378, 4.39, 12.537], [5.8, 7.582, 9.372], [6.332, 1.3, 5.041], [1.153, 2.834, 14.907], [5.314, 8.679, 8.248], [4.929, 1.329, 5.894], [4.223, 4.453, 11.948], [7.49, 3.881, 10.332], [7.167, 4.996, 15.227], [9.841, 3.925, 6.768], [5.97, 3.273, 10.451], [7.612, 10.033, 12.85], [5.247, 1.047, 15.206], [1.359, 10.039, 5.287], [8.41, 9.022, 7.235], [3.289, 8.158, 5.468], [5.456, 6.79, 6.264], [7.706, 5.309, 11.233], [3.045, 9.826, 7.48], [9.927, 9.384, 6.806], [4.609, 6.558, 9.78], [8.284, 3.799, 7.229], [9.465, 0.902, 9.276], [8.24, 0.522, 13.965], [10.483, 0.13, 5.932], [0.65, 0.017, 11.867], [7.74, 1.018, 5.815], [6.879, 6.454, 6.958], [4.402, 2.863, 5.974], [0.426, 1.409, 6.802], [8.356, 3.088, 11.511], [3.821, 6.833, 6.247], [3.861, 0.31, 5.204], [5.013, 2.082, 12.771], [5.602, 5.346, 15.583], [8.003, 7.577, 6.63], [0.567, 2.962, 7.194], [3.082, 6.84, 7.725], [0.367, 1.614, 9.682], [7.867, 2.301, 6.802], [8.279, 9.181, 8.827], [9.19, 0.723, 5.061], [6.716, 6.516, 8.578], [3.444, 5.372, 5.62], [4.472, 10.071, 8.254], [1.948, 3.514, 6.619], [7.871, 8.469, 13.115], [4.216, 10.429, 9.793], [2.856, 9.693, 5.85], [0.541, 10.11, 13.403], [1.743, 0.815, 9.303], [3.463, 5.807, 8.95], [6.39, 8.135, 10.718], [4.916, 0.718, 13.633], [8.104, 3.951, 8.821], [0.556, 2.949, 8.812], [3.469, 4.04, 6.57], [2.277, 10.266, 11.556], [7.447, 10.14, 6.597], [0.392, 1.559, 11.337], [4.699, 2.989, 11.46], [3.468, 2.188, 10.761], [3.046, 5.588, 11.823], [9.725, 4.632, 13.331], [3.98, 4.497, 8.075], [5.157, 0.792, 7.428], [2.479, 5.485, 10.238], [7.922, 10.45, 11.273], [2.937, 0.699, 10.379], [7.414, 4.981, 6.533], [8.917, 10.066, 10.066], [10.276, 9.526, 10.864], [7.818, 6.372, 19.772], [9.432, 9.143, 16.514], [7.714, 1.298, 19.874], [9.647, 5.398, 19.449], [7.73, 7.829, 18.421], [3.91, 7.835, 15.169], [9.454, 7.893, 20.307], [3.569, 10.336, 13.955], [5.942, 5.422, 20.161], [0.596, 0.014, 18.27], [2.395, 9.624, 23.951], [5.718, 7.956, 20.215], [2.393, 2.94, 22.425], [2.545, 3.893, 18.343], [5.892, 8.189, 22.431], [9.419, 9.25, 18.617], [4.143, 6.786, 21.945], [5.864, 2.686, 20.354], [9.394, 9.62, 23.956], [7.642, 9.308, 22.138], [2.392, 1.564, 23.898], [9.35, 2.672, 20.203], [7.359, 2.486, 18.263], [4.145, 0.275, 23.523], [2.284, 9.294, 18.503], [9.172, 3.716, 17.658], [2.393, 6.814, 23.901], [0.643, 9.307, 22.135], [0.646, 6.786, 21.944], [9.464, 1.913, 16.772], [0.643, 4.057, 22.133], [5.893, 2.941, 22.425], [7.644, 0.273, 23.524], [2.391, 4.372, 23.952], [7.641, 6.788, 21.945], [7.708, 10.384, 18.32], [4.142, 1.536, 21.941], [7.644, 5.524, 23.524], [0.646, 1.536, 21.94], [9.393, 2.94, 22.425], [7.542, 5.027, 18.236], [5.894, 4.369, 23.954], [5.895, 0.188, 20.008], [4.143, 5.524, 23.526], [7.644, 1.536, 21.941], [6.036, 9.191, 18.585], [0.644, 5.523, 23.523], [9.394, 6.811, 23.898], [0.589, 1.502, 19.781], [4.144, 4.058, 22.137], [2.446, 7.952, 20.216], [9.393, 8.19, 22.429], [2.382, 0.215, 19.964], [4.146, 9.31, 22.134], [9.393, 1.56, 23.894], [2.297, 5.435, 19.606], [2.394, 8.19, 22.428], [4.132, 1.264, 19.816], [0.644, 0.275, 23.521], [4.011, 7.698, 18.022], [4.189, 6.586, 19.814], [4.192, 2.649, 18.282], [5.893, 9.618, 23.959], [6.041, 9.303, 16.565], [9.394, 4.37, 23.952], [2.442, 2.724, 20.233], [5.94, 3.907, 18.768], [7.976, 6.405, 15.35], [0.639, 6.618, 19.857], [5.894, 1.558, 23.893], [7.644, 4.058, 22.135], [5.89, 6.809, 23.9], [7.126, 4.661, 13.586], [0.749, 3.016, 18.285], [3.711, 7.025, 12.229], [7.762, 3.716, 15.974], [0.509, 0.727, 15.595], [0.578, 7.809, 18.203], [0.819, 4.68, 14.64], [2.209, 8.243, 13.541], [2.489, 4.991, 16.429], [4.221, 9.782, 15.949], [5.942, 10.138, 12.985], [2.26, 9.686, 16.451], [10.136, 5.099, 16.494], [7.463, 0.979, 16.082], [4.045, 6.237, 16.42], [4.403, 5.185, 18.214], [6.223, 7.078, 12.625], [9.439, 0.166, 20.113], [9.662, 7.17, 16.101], [4.166, 10.282, 18.17], [1.954, 5.379, 13.011], [0.6, 7.037, 14.834]]}, "structure_after_r2SCAN": {"cell_angstrom": [10.5, 10.5, 29.0], "elements": "Si Si O O O Si O Si Si O O Si O O Si O O O O O O Si O O Si Si Si Si O O O Si O O O O Si O Si O O O O O Si O O O Si O O Si O Si O O Si O O O Si O Si O O O O O Si O Si O Hf O Hf O O O O O O O O O Hf Hf Hf Hf O O O O O O O Hf Hf Hf O O O O O Hf Hf O O O O Hf O Hf O O O Hf O Hf Hf O Hf O O Hf O O O O Hf Hf Hf O Hf O O O O O Hf O Hf O O O O O O O Pr O Zr Pr O Zr O O O Pr Zr O Pr O Zr O O O", "tags": "1101001110111000010010110100001001100010000000110111110001011111001110111111111111212121212221121122212222212222121221221212122121211121211112221111111111111111111111", "positions_angstrom": [[8.113, 4.436, 12.441], [5.803, 7.586, 9.378], [6.332, 1.3, 5.041], [0.836, 2.925, 14.718], [5.314, 8.679, 8.248], [4.929, 1.329, 5.894], [4.08, 4.263, 11.937], [7.338, 3.906, 10.237], [6.758, 4.948, 14.995], [9.841, 3.925, 6.768], [5.826, 3.308, 10.244], [7.831, 10.02, 12.96], [4.938, 1.157, 14.928], [1.359, 10.039, 5.287], [8.41, 9.022, 7.235], [3.289, 8.158, 5.468], [5.456, 6.79, 6.264], [7.469, 5.34, 11.117], [3.045, 9.826, 7.48], [9.927, 9.384, 6.806], [4.613, 6.56, 9.768], [8.284, 3.799, 7.229], [9.388, 0.922, 9.262], [8.452, 0.551, 14.021], [10.483, 0.13, 5.932], [0.637, 0.002, 11.765], [7.74, 1.018, 5.815], [6.879, 6.454, 6.958], [4.402, 2.863, 5.974], [0.426, 1.409, 6.802], [8.16, 3.124, 11.454], [3.821, 6.833, 6.247], [3.861, 0.31, 5.204], [5.03, 1.826, 12.363], [5.209, 5.126, 15.44], [8.003, 7.577, 6.63], [0.567, 2.962, 7.194], [3.082, 6.84, 7.725], [0.314, 1.601, 9.631], [7.867, 2.301, 6.802], [8.279, 9.181, 8.827], [9.19, 0.723, 5.061], [6.716, 6.516, 8.578], [3.444, 5.372, 5.62], [4.472, 10.071, 8.254], [1.948, 3.514, 6.619], [8.112, 8.446, 13.295], [4.183, 10.419, 9.782], [2.856, 9.693, 5.85], [0.497, 10.06, 13.274], [1.641, 0.743, 9.212], [3.468, 5.808, 8.94], [6.36, 8.194, 10.719], [4.93, 0.608, 13.394], [8.104, 3.951, 8.821], [0.556, 2.949, 8.812], [3.469, 4.04, 6.57], [2.239, 10.25, 11.448], [7.447, 10.14, 6.597], [0.355, 1.548, 11.282], [4.6, 2.91, 11.26], [3.331, 2.205, 10.536], [3.011, 5.485, 11.79], [9.417, 4.83, 13.22], [3.98, 4.497, 8.075], [5.157, 0.792, 7.428], [2.474, 5.469, 10.2], [8.05, 10.367, 11.367], [2.861, 0.681, 10.262], [7.414, 4.981, 6.533], [8.927, 10.054, 10.047], [10.321, 9.494, 10.729], [7.57, 6.473, 19.446], [9.168, 9.153, 16.201], [7.462, 1.41, 19.552], [9.41, 5.529, 19.094], [7.454, 7.937, 18.126], [3.734, 7.827, 14.954], [9.185, 7.999, 19.994], [3.69, 10.071, 13.553], [5.696, 5.544, 19.845], [0.349, 0.153, 17.908], [2.143, 9.749, 23.632], [5.476, 8.075, 19.93], [2.141, 3.064, 22.106], [2.268, 4.002, 18.124], [5.64, 8.313, 22.112], [9.178, 9.316, 18.287], [3.891, 6.91, 21.626], [5.599, 2.808, 20.042], [9.142, 9.745, 23.636], [7.391, 9.432, 21.819], [2.14, 1.688, 23.578], [9.076, 2.798, 19.879], [7.04, 2.581, 17.956], [3.893, 0.399, 23.203], [2.026, 9.427, 18.198], [8.92, 3.889, 17.352], [2.141, 6.939, 23.581], [0.391, 9.432, 21.816], [0.394, 6.911, 21.625], [9.187, 1.989, 16.617], [0.391, 4.182, 21.813], [5.641, 3.065, 22.106], [7.392, 0.398, 23.204], [2.139, 4.497, 23.632], [7.39, 6.912, 21.625], [7.463, 10.485, 18.014], [3.89, 1.661, 21.622], [7.392, 5.648, 23.205], [0.394, 1.66, 21.62], [9.142, 3.064, 22.106], [7.271, 5.122, 17.922], [5.643, 4.493, 23.635], [5.656, 0.299, 19.717], [3.891, 5.648, 23.207], [7.393, 1.66, 21.621], [5.785, 9.295, 18.305], [0.392, 5.648, 23.204], [9.142, 6.935, 23.579], [0.305, 1.622, 19.438], [3.892, 4.183, 21.818], [2.236, 8.095, 19.926], [9.142, 8.314, 22.11], [2.11, 0.356, 19.638], [3.894, 9.435, 21.815], [9.141, 1.684, 23.574], [2.033, 5.565, 19.373], [2.142, 8.315, 22.109], [3.891, 1.366, 19.502], [0.392, 0.399, 23.202], [3.809, 7.798, 17.727], [3.932, 6.714, 19.528], [3.916, 2.743, 17.971], [5.641, 9.742, 23.64], [5.828, 9.413, 16.27], [9.142, 4.495, 23.633], [2.178, 2.847, 19.926], [5.66, 4.023, 18.456], [7.385, 6.433, 15.032], [0.398, 6.743, 19.558], [5.642, 1.683, 23.573], [7.392, 4.183, 21.816], [5.639, 6.934, 23.581], [6.759, 4.634, 13.357], [0.459, 3.201, 17.997], [3.77, 6.865, 12.226], [7.478, 3.71, 15.677], [0.201, 0.785, 15.366], [0.413, 8.014, 18.012], [0.58, 4.791, 14.498], [2.067, 8.154, 13.298], [2.137, 5.107, 16.203], [4.006, 9.823, 15.651], [6.189, 10.106, 13.162], [2.057, 9.792, 16.125], [9.713, 5.312, 16.099], [7.157, 1.147, 15.905], [3.749, 6.242, 16.189], [4.076, 5.272, 17.99], [6.132, 7.141, 12.648], [9.203, 0.27, 19.775], [9.194, 7.382, 15.37], [3.945, 10.398, 17.88], [1.825, 5.419, 12.883], [0.383, 7.132, 14.459]]}, "notes_on_the_results": {"known_limit": "Where our DFT code holds a lanthanide's 4f shell in the core, it uses pslibrary's PAW files with an added f projector. That projector was set by agreement with VASP, so a repeat in VASP isn't wholly independent. "}, "run_times": ["melt and quench of 2 cells with the learned potential PET-MAD, 64 runs (166 atoms): 2,256 to 5,454 s each on 4 vCPUs (AMD EPYC, Intel Xeon).", "r²SCAN relaxation in our DFT code, 128 runs (166 atoms): 138 to 1,035 s each on 16 vCPUs (AMD EPYC, Intel Xeon).", "HSE06 single point in our DFT code, 4 runs (166 atoms): 427 to 1,024 s each on 16 vCPUs (AMD EPYC, Intel Xeon)."]}